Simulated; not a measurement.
{"formula": "Zr3Co2Zn3", "space_group": "P-62m", "property": "magnetic moments under pressure", "method": {"name": "r²SCAN, from cells of slightly less and more volume with the shape and atoms relaxed, at 0 K", "program": "dft", "known_error": "In our tests of r²SCAN on three strongly magnetic metals, the net moment's fall with pressure was within 12% of the measured one in two of them, but three times too small in YFe₂, and in 29 crystals whose d ln m/d ln V was 1 or more, another meta-GGA found no magnetic order in half, and typically differed by a factor of two in the rest."}, "notes": ["The remaining notes are on the crystal's structure and ground state.", "r²SCAN puts the magnetic metals Cr, Fe and Co too low in energy beside many of their compounds, so one that has been made can seem unstable, most of all where that element is among its competing phases.", "r²SCAN can give a metal moments that are too large, or that the real one lacks, and can choose the wrong order."], "structure": {"cell": {"a": 6.856, "c": 3.269}, "sites": [["Zr", "3f", 0.4197, 0, 0], ["Co", "2d", "1/3", "2/3", 0.5], ["Zn", "3g", 0.7713, 0, 0.5]], "relaxed_in": "r²SCAN", "starting_structure": "a calculated one from the Alexandria database"}, "values": {"log_moment_slope_with_log_volume": 3.74, "hydrostatic_bulk_modulus_GPa": 115}, "ground_state": {"method": "r²SCAN", "program": "dft", "energy_above_hull_meV_per_atom": 63, "magnetic_order": "antiferromagnetic"}, "notes_on_the_results": {"notes": ["With 2% less and more volume (steps of 0.02 in ln V), and the shape and atoms relaxed, in the same magnetic order, the pressure changes by +2.41 and −2.20 GPa, which is a bulk modulus of 115 GPa. Each 1% of volume changes a by 0.34% and c by 0.32%.", "The integral of the spin density's size, which is 0.32 μB per atom, changes by −7.74% when squeezed and by +7.20% when stretched, so d ln m/d ln V is 3.74."]}, "run_times": {"this_property": ["r²SCAN relaxation in a fixed cell, 7 runs (8 atoms, 960 k-points, spin-polarised): from 24 s (1 step) to 48 s (4 steps) on 16 vCPUs (AMD EPYC), summing to 3.9 min."]}}